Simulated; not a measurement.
{"formula": "PdAl7", "space_group": "Cmcm", "property": "electric field gradients and quadrupole couplings", "method": {"name": "r²SCAN", "program": "our DFT code", "known_error": "In our tests on 74 crystals, 83 quadrupole couplings of various elements lay typically 10% from the measured ones, and within 25% four times in five, though small ones can be far off."}, "notes": ["The gradients are for atoms at rest. Vzz is the tensor's principal value of largest size. A coupling is the size of eQVzz/h, for the isotope's tabulated quadrupole moment Q (Stone, IAEA, INDC(NDS)-0833, 2021). A site's number counts its element's sites in the structure's order.", "The gradient at Pd is what is left of large parts that cancel. In our repeats of gradients over 0.3 × 10²¹ V/m² that passed our other checks, our DFT code's and VASP's sizes differed by over a quarter at 3 of 36 sites of Pd and 12 of 55 of Pt."], "caution": "Some of these results are doubtful; see the notes after them.", "values": {"sites": {"Pd": {"Vzz_1e21_V_per_m2": 1.35, "asymmetry": 0.82, "isotope": "105Pd", "quadrupole_coupling_size_MHz": 21.6, "highest_NQR_line_MHz": 5.88}, "Al1": {"Vzz_1e21_V_per_m2": -0.39, "asymmetry": 0.67, "Vzz_axis": "along b (towards a neighbouring Pd)", "isotope": "27Al", "quadrupole_coupling_size_MHz": 1.39, "highest_NQR_line_MHz": 0.387}, "Al2": {"Vzz_1e21_V_per_m2": -0.57, "asymmetry": 0.87, "Vzz_axis": "towards a neighbouring Pd", "isotope": "27Al", "quadrupole_coupling_size_MHz": 2.01, "highest_NQR_line_MHz": 0.544}, "Al3": {"Vzz_1e21_V_per_m2": -0.92, "asymmetry": 0.12, "Vzz_axis": "at 35° to its shortest bond (to Pd)", "isotope": "27Al", "quadrupole_coupling_size_MHz": 3.25, "highest_NQR_line_MHz": 0.972}, "Al4": {"Vzz_1e21_V_per_m2": -0.17, "asymmetry": 0.66, "Vzz_axis": "at 48° to its shortest bond (to Al)", "isotope": "27Al", "quadrupole_coupling_size_MHz": 0.61, "highest_NQR_line_MHz": 0.171}}}, "structure": {"cell": {"a": 2.885, "b": 10.246, "c": 16.927}, "sites": [["Pd", "4c", 0, 0.1485, 0.25], ["Al", "4c", 0, 0.423, 0.25], ["Al", "8f", 0, 0.0234, 0.1139], ["Al", "8f", 0, 0.2394, 0.6401], ["Al", "8f", 0, 0.3643, 0.0099]], "relaxed_in": "r²SCAN", "starting_structure": "a calculated one from the Open Quantum Materials Database"}, "ground_state": {"method": "r²SCAN", "program": "our DFT code", "energy_above_hull_meV_per_atom": 80, "magnetic_order": "none"}, "notes_on_the_results": {"notes": ["At Al1, a coarser mesh of k-points changes the gradient by 15%.", "At Al2, a coarser mesh of k-points changes the gradient by 6%.", "At Al4, a coarser mesh of k-points changes the gradient by 21%.", "By Löwdin's projections, Al1's p orbital along the axis of Vzz holds 0.74 electrons, and the two across it 0.68 each on average; Al2's p orbital along the axis of Vzz holds 0.73 electrons, and the two across it 0.69 each on average; Al3's p orbital along the axis of Vzz holds 0.75 electrons, and the two across it 0.68 each on average. These counts move charge from anions to cations, so they compare only between sites with like neighbours, and to about 0.03 electron. In our tests an imbalance of under 0.2 electron followed the gradient poorly.", "At Pd, a coarser mesh of k-points may change the gradient by up to a quarter, or by 0.04 × 10²¹ V/m² where it is small.", "Where the asymmetry is near 1, Vzz's sign and axis say little."]}, "run_times": {"this_property": ["Our DFT code, r²SCAN single point with electric field gradients, 2 runs (16 atoms): 6 s (384 k-points) and 11 s (768 k-points) on 16 vCPUs (AMD EPYC).", "Our DFT code, r²SCAN single point (16 atoms, 384 k-points): 8 s on 16 vCPUs (AMD EPYC).", "Together these used 6.7 vCPU-minutes."]}}